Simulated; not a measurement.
{"fragment": "Mo(CH2CHCH2)", "formula": "MoC3H5", "face": "Mo(321)", "about": "Part of a network of reactions for the thermal atomic layer deposition of Mo on itself. The slab was cut from the crystal at rev-vdW-DF2's lattice (a = 3.149 Å), and is 8.2 Å thick, with its lowest 45% of atoms held. It has narrow (110) terraces, between close-packed steps. In rev-vdW-DF2's tests of this slab with Cl, CO and an adatom, a finer k-mesh than the energies' moved an energy of adsorption by up to 0.02 eV (0.9%), a wider cell (where the site was the same) by 0.010 eV (0.5%), and more held layers by 0.007 eV (0.4%), where the percentages are of those energies' mean size.", "method": "Plane-wave PAW DFT. rev-vdW-DF2 made the structures and vibrations, from starts that learned potentials proposed, and r²SCAN+rVV10, optB88-vdW and RPBE are single points on those structures. optB88-vdW is close kin to rev-vdW-DF2, so their agreement shows little, and RPBE has no dispersion, so it binds large fragments too weakly. A star marks what is adsorbed. Each fragment is alone in its cell on a clean face, where a film that grows is crowded and rough. Energies are electronic, with no zero-point energy unless they say so. The slab is Mo66, with its lowest 30 atoms held, in a cell of 1.11 nm² by 25 Å, with a dipole correction. Its k-mesh is 2×2 shifted for structures and 3×3 for energies, which are extrapolated from a Gaussian smearing of 0.2 eV. Each energy had a search for lower electronic states. rev-vdW-DF2's also tested for a magnet, and the other methods have spin only where it found one. Free molecules and solids were relaxed in rev-vdW-DF2 too, in cells and meshes of their own, and each method has one cutoff for them and the slab. Atoms count as bonded within 1.22 times the sum of their covalent radii plus 0.1 Å, and hollows of different stacking aren't told apart. Wavenumbers are with the slab held still, so by the reduced mass the stretch of a bond to one of its atoms is too low, by up to about half where that atom is much the lighter.", "search": "The learned potential PET-MAD relaxed 112 starts, which were made by docking it at random sites. It then tried 64 changes to the lowest. Another learned potential relaxed 144 more starts. DFT relaxed 5 of the proposed structures.", "known_errors": ["Against 9 binding energies of H, O and small molecules on Ru, Rh and Ir, derived from measurements, the mean absolute error was 0.33 eV (29% of the mean size) in rev-vdW-DF2, 0.49 (43%) in r²SCAN+rVV10, 0.33 (29%) in optB88-vdW and 0.29 (25%) in RPBE. In rev-vdW-DF2, all of them were too strong. RPBE's error is mostly that of NH₃ and two alkanes, which it binds too weakly or not at all. In rev-vdW-DF2, 7 differences between them of over 0.2 eV (0.61 on average) were 25% off, and 100% had the right sign. So rev-vdW-DF2 missed our pass mark (0.2 eV and 25%, with differences under 50% off and 85% right in sign). Trends between faces are barely tested. No measured case had a halogen, a precursor or a large ligand, or was on Mo or a compound.", "In all 26 whole reactions that were checked against tabulated enthalpies (of metal halides, carbonyls and RuO₄), all four methods put the way from the gaseous precursor to the film too far uphill, by a mean 1.6 to 1.9 eV a molecule (47% to 57% of the mean size). Their spread doesn't show this error, and how it's shared among the steps is unknown.", "A random 75 early fragments were searched again, about three times as hard and from another seed. In rev-vdW-DF2 that found a state over 0.1 eV lower (3% of a mean formation energy) in 6 of them, by at most 0.8 eV. The larger ones among them had had about 50 to 65 starts on PET-MAD, where later ones have 112."], "first_starts_that_became_something_else_on_PET-MAD": {"MoH(CH2CHCH)*": 2, "Mo(CH2CCH2)* + H*": 1, "Mo(CH2CHCH)* + H*": 1, "Mo* + CH2CHCH2*": 1, "others": 1}, "formation_energy_eV": {"reaction": "Mo(solid) + 3 CH4(g) → Mo(CH2CHCH2)* + 3.5 H2(g)", "rev-vdW-DF2": 1.57, "r²SCAN+rVV10": 1.69, "optB88-vdW": 1.62, "RPBE": 2.64, "range": "1.07 eV, 57% of their mean size (0.12 eV without RPBE)", "signs": "agree"}, "in_rev-vdW-DF2": {"bonded": "Mo to 6 Mo; C to 2 Mo (×2); C to 1 Mo", "bonds_to_the_slab_Å": {"Mo1–Mo(s)": [2.4, 2.65, 2.78, 2.81, 2.94, 2.99], "C2–Mo(s)": [2.31, 2.44], "C5–Mo(s)": [2.16], "C7–Mo(s)": [2.3, 2.5]}, "own_bonds_Å": {"C2–H3": 1.11, "C2–H4": 1.1, "C2–C5": 1.46, "C5–H6": 1.09, "Mo1–C7": 2.48, "C5–C7": 1.46, "C7–H8": 1.12, "Mo1–H9": 2.15, "C7–H9": 1.14}, "bader_charge_e": -0.78, "bader_charges_e": {"Mo1": 0.07, "C2": -0.34, "H3": 0.01, "H4": 0.03, "C5": -0.16, "H6": 0.05, "C7": -0.4, "H8": 0.01, "H9": -0.05}, "work_function_eV": {"clean": 4.45, "with_it": 4.06}, "d_band_centre_of_the_bonded_atoms_when_clean_eV": -0.19, "largest_move_of_a_slab_atom_Å": 0.14, "wavenumbers_cm-1": "95 102 132 172 205 214 320 375 414 511 645 672 723 889 925 955 1050 1130 1150 1297 1328 1374 2529 2786 2869 2986 3065", "poses_and_their_eV_above_it_on_the_structures_mesh": [["Mo to 6 Mo; C to 2 Mo (×2); C to 1 Mo", 0.0], ["Mo to 6 Mo; C to 2 Mo; C to 1 Mo (×2)", 0.05], ["Mo to 6 Mo; C to 2 Mo; C to 1 Mo", 0.1], ["Mo to 6 Mo; C to 3 Mo (×2); H to 1 Mo (×2); C to 1 Mo", 0.23], ["Mo to 6 Mo; C to 2 Mo; H to 1 Mo; C to 1 Mo (×2)", 0.34]], "structure_Å": "Mo1 0.00 0.00 0.69; C2 -3.59 0.33 2.04; H3 -4.63 0.44 2.40; H4 -2.96 1.18 2.34; C5 -3.06 -1.02 2.25; H6 -3.71 -1.81 2.63; C7 -1.64 -1.30 2.03; H8 -1.36 -2.33 2.34; H9 -0.93 -0.57 2.55; Mo(s) -0.84 0.10 -1.56; Mo(s) 1.20 -1.78 -1.38; Mo(s) 2.16 0.64 -0.69; Mo(s) 0.16 2.46 -0.67; Mo(s) -2.80 -0.71 0.13; Mo(s) -0.78 -2.60 0.08; Mo(s) -4.78 1.12 0.06"}, "run_times": ["a search for a fragment's poses with the learned potential PET-MAD (75 atoms): 855 s on 16 vCPUs (Intel Xeon).", "relaxations with a learned potential, and not DFT (75 atoms): 36 s on one shared H100.", "rev-vdW-DF2 relaxation of a slab, 6 runs (66 to 75 atoms): 29 to 272 s each on 16 vCPUs (AMD EPYC, Intel Xeon).", "rev-vdW-DF2 single point on a slab, with a search for lower electronic states, 4 runs (66 to 75 atoms): 16 to 401 s each on 16 vCPUs (AMD EPYC).", "r²SCAN+rVV10 single point on a slab, with a search for lower electronic states, 2 runs (66 to 75 atoms): 117 to 252 s each on 16 vCPUs (AMD EPYC, Intel Xeon).", "optB88-vdW single point on a slab, with a search for lower electronic states, 2 runs (66 to 75 atoms): 36 to 128 s each on 16 vCPUs (AMD EPYC, Intel Xeon).", "RPBE single point on a slab, with a search for lower electronic states, 2 runs (66 to 75 atoms): 34 to 86 s each on 16 vCPUs (AMD EPYC).", "rev-vdW-DF2 force constants of an adsorbate by finite differences in the DFT code, 2 runs (75 atoms): 1,012 to 1,634 s each on 16 vCPUs (Intel Xeon)."]}